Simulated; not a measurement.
{"formula": "Zr2Fe3Ge", "space_group": "P6_3/mmc", "property": "orbital make-up of the electronic states", "method": {"name": "r²SCAN, with Löwdin's projections of the states", "program": "our DFT code", "known_error": "In our tests on 61 crystals, our DFT code and VASP agreed within 0.05 eV on a centre and 1 point on a share nine times in ten, but another choice of orbitals often changes a share by 10 to 60% of itself, and typically moves a centre by 0.1 eV, or by 0.3 for an early metal's d and 0.7 for a metal's p."}, "notes": ["Our DFT code projects the states on free atoms' orbitals, made orthogonal by Löwdin's method, and our own script averages over energy, so counts and shares are approximate.", "A shell's centre is the mean energy of the middle 80% of its filled states, over all its element's atoms, and its marks are the means around their 10% and 90% points. Its count includes its share of the bonds, so a formally empty shell has one too.", "Energies are from the Fermi level, and states are counted down to −12 eV, or −17 for Zr 4d, Ge 4s and Ge 4p. A shell may have gaps between its marks, so its centre is a mean and needn't be a level. Weight in a distant band can pull a mark far out, and the centre too.", "Densities of states are of both spins, and are converged to about 5%, except beside narrow peaks and in dips. Those at the Fermi level are averaged over about 0.1 eV, so beside a steep edge they take in its tail.", "The rest of the states lies in shells that aren't named, such as most elements' outer s, or in no orbital, as between the atoms. Most metals' empty p shells aren't projected on, so their neighbours' counts and shares take in part of that weight.", "The remaining notes are on the crystal's structure and ground state.", "r²SCAN puts the magnetic metals Cr, Fe and Co too low in energy beside many of their compounds, so one that has been made can seem unstable, most of all where that element is among its competing phases.", "r²SCAN can give a metal moments that are too large, or that the real one lacks, and can choose the wrong order."], "values": {"filled_shells": {"Zr 4d": {"electrons_per_atom": 3.2, "centre_eV": -2.26, "lower_mark_eV": -4.9, "upper_mark_eV": -0.6}, "Fe 3d": {"electrons_per_atom": 6.8, "centre_eV": -2.4, "lower_mark_eV": -4.1, "upper_mark_eV": -0.8}, "Ge 4s": {"electrons_per_atom": 1.4, "centre_eV": -9.59, "lower_mark_eV": -10.4, "upper_mark_eV": -4.7}, "Ge 4p": {"electrons_per_atom": 3.3, "centre_eV": -3.67, "lower_mark_eV": -5.8, "upper_mark_eV": -1.0}}, "states_at_the_fermi_level_per_eV_per_atom": 0.45, "mean_states_per_eV_per_atom_in_ranges_from_the_fermi_level": {"−1.5 to 0 eV": 0.98, "−0.3 to 0 eV": 0.51, "0 to 0.3 eV": 0.37, "0 to 1.5 eV": 0.84}, "shares_at_the_fermi_level_percent": {"Fe 3d": 44, "Zr 4d": 36, "Ge 4p": 7, "Ge 4s": 1, "the rest": 12}, "states_at_the_fermi_level_per_eV_per_atom_of_its_element": {"Zr 4d": 0.49, "Fe 3d": 0.4, "Ge 4s": 0.017, "Ge 4p": 0.18}}, "structure": {"cell": {"a": 5.016, "c": 8.313}, "sites": [["Zr", "4f", "1/3", "2/3", 0.0646], ["Fe", "6h", 0.8286, 0.6572, 0.25], ["Ge", "2a", 0, 0, 0]], "relaxed_in": "r²SCAN", "starting_structure": "a calculated one from the Materials Project"}, "ground_state": {"method": "r²SCAN", "program": "our DFT code", "energy_above_hull_meV_per_atom": 40, "magnetic_order": "ferrimagnetic"}, "notes_on_the_results": {"notes": ["Within 1.5 eV of the Fermi level the density of states, per eV and atom and averaged over about 0.1 eV, is highest (1.48) at the lower end of that range. Within 1.5 eV of the Fermi level it is lowest (0.34) at +0.25 eV."]}, "run_times": {"this_property": ["Our DFT code, r²SCAN single point with density of states (12 atoms, 320 k-points, 1,800-point k-mesh for the density of states, spin-polarised): 34 s on 16 vCPUs (AMD EPYC)."]}}